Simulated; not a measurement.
{"formula": "CaCu5Al2", "space_group": "Immm", "property": "electric field gradients and quadrupole couplings", "method": {"name": "r²SCAN", "program": "dft", "known_error": "In our tests on 74 crystals, 83 quadrupole couplings of various elements lay typically 10% from the measured ones, and within 25% four times in five, though small ones can be far off."}, "notes": ["The gradients are for atoms at rest. Vzz is the tensor's principal value of largest size. A coupling is the size of eQVzz/h, for the isotope's tabulated quadrupole moment Q (Stone, IAEA, INDC(NDS)-0833, 2021). A site's number counts its element's sites in the structure's order."], "caution": "Some of these results are doubtful; see the notes after them.", "structure": {"cell": {"a": 3.76, "b": 6.641, "c": 10.011}, "sites": [["Ca", "2a", 0, 0, 0], ["Cu", "2d", 0.5, 0, 0.5], ["Cu", "8l", 0, 0.1844, 0.3717], ["Al", "4j", 0.5, 0, 0.2549]], "relaxed_in": "r²SCAN", "starting_structure": "a calculated one from the Alexandria database"}, "values": {"sites": {"Ca": {"Vzz_1e21_V_per_m2": -2.06, "asymmetry": 0.73, "isotope": "43Ca", "quadrupole_coupling_size_MHz": 2.04, "highest_NQR_line_MHz": 0.411}, "Cu1": {"Vzz_1e21_V_per_m2": 1.9, "asymmetry": 0.41, "Vzz_axis": "along b", "isotope": "63Cu", "quadrupole_coupling_size_MHz": 10.1, "highest_NQR_line_MHz": 5.2}, "Cu2": {"Vzz_1e21_V_per_m2": -2.37, "asymmetry": 0.38, "Vzz_axis": "along b (towards a neighbouring Cu)", "isotope": "63Cu", "quadrupole_coupling_size_MHz": 12.6, "highest_NQR_line_MHz": 6.45}, "Al": {"Vzz_1e21_V_per_m2": -2.31, "asymmetry": 0.45, "isotope": "27Al", "quadrupole_coupling_size_MHz": 8.18, "highest_NQR_line_MHz": 2.37}}}, "ground_state": {"method": "r²SCAN", "program": "dft", "energy_above_hull_meV_per_atom": 163, "magnetic_order": "none"}, "notes_on_the_results": {"notes": ["By Löwdin's projections, Cu1's d orbitals hold 9.76 electrons, and dxy + dx²−y² − (dxz + dyz)/2 − dz² is −0.04, with z along the axis of Vzz; Cu2's d orbitals hold 9.75 electrons, and dxy + dx²−y² − (dxz + dyz)/2 − dz² is +0.02, with z along the axis of Vzz. These counts move charge from anions to cations, so they compare only between sites with like neighbours, and to about 0.03 electron. A positive imbalance makes Vzz more positive, but uneven p orbitals, which aren't counted, often outweigh it.", "At Ca and Al, a coarser mesh of k-points may change the gradient by up to a quarter, or by 0.04 × 10²¹ V/m² where it is small."]}, "run_times": {"this_property": ["r²SCAN single point with electric field gradients, 2 runs (8 atoms): 15 s (1,600 k-points) and 23 s (3,072 k-points) on 16 vCPUs (Intel Xeon).", "r²SCAN single point (8 atoms, 675 k-points): 42 s on 4 vCPUs (Intel Xeon).", "Together these used 13 vCPU-minutes."]}}